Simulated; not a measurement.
{"formula": "ZnO", "space_group": "P3m1", "property": "lattice thermal conductivity", "of": {"temperature_K": 300}, "method": {"name": "the phonons' Boltzmann equation with three-phonon, four-phonon and isotope scattering, and wave-like tunnelling between branches, on forces from r²SCAN", "program": "The DFT code, phono3py 4.13 and FourPhonon 1.3, with our own scripts for the force constants", "known_error": "In our test of r²SCAN near 300 K on 44 crystals that are bonded in three dimensions, it lay typically 13% above single crystals' measured values and 50% above polycrystals', and one in ten was off by a factor of 2."}, "notes": ["The conductivity is a mean over directions, for the perfect lattice as it is at 0 K, whether or not that survives to this temperature.", "The force constants were fitted to the forces in 118 randomly displaced supercells, with Born charges found by perturbation theory with r²SCAN.", "The strongest bonds set the cubic forces' share, which says little of a loosely held atom.", "The carriers' medians are weighted by the heat that each mode carries, and that of the free path needn't be the product of the other two. These medians follow whichever modes still carry the heat, so more scattering can raise them.", "Branches are counted from the lowest at each wavevector.", "The phonons' mesh has 675 wavevectors, and a listed mode's share of the heat is that of all its equivalent wavevectors together. The modes nearest Γ also stand for the longer waves that the mesh misses, so their shares, and those of the lowest frequencies, depend on the mesh.", "Tunnelling between branches is in the conductivity, and is left out of the shares of the heat and of the medians.", "An element's sites are numbered in the order in which the structure lists them.", "Wavevectors q are in the reciprocal axes of the conventional cell.", "The remaining notes are on the crystal's structure and ground state.", "The gap of an oxide of Zn, Cd, In or tetravalent Sn in r²SCAN is often half the real one."], "values": {"conductivity_W_per_m_K": 36, "conductivity_by_axis_W_per_m_K": {"a": 37, "b": 37, "c": 33}, "isotopically_pure_conductivity_W_per_m_K": 39, "conductivity_in_100_nm_grains_W_per_m_K": 17, "conductivity_by_axis_within_one_100_nm_grain_W_per_m_K": {"a": 19, "b": 19, "c": 14}, "frequency_below_which_heat_is_carried_in_100_nm_grains_cm-1": {"50%": 104, "90%": 204}, "percent_of_heat_by_the_lowest_three_branches_in_100_nm_grains": 27, "lattice_thermal_diffusivity_mm2_per_s": 13, "isochoric_heat_capacity_MJ_per_m3_K": 2.81, "heat_carriers": {"median_free_path_nm": 120, "median_speed_km_per_s": 2.7, "median_lifetime_ps": 45, "percent_of_heat_capacity_that_carries_half_the_heat": 1.7}, "frequency_below_which_heat_is_carried_cm-1": {"50%": 69, "90%": 165}, "percent_of_heat_by_frequency_cm-1": {"0 to 25": 4, "25 to 50": 25, "50 to 75": 25, "75 to 100": 16, "100 to 125": 11, "125 to 150": 7, "150 to 175": 5, "175 to 200": 3, "200 to 225": 2, "over 225": 3}, "percent_of_heat_by_branch": {"1": 11, "2": 13, "3": 15, "4": 8, "5": 16, "6": 3, "7 to 36": 34}, "modes_that_carry_the_most_heat": [{"branch": 3, "at": "q = (1/15, 0, 0)", "equivalent_wavevectors": 6, "frequency_cm-1": 47, "speed_km_per_s": 5.8, "lifetime_ps": 180, "percent_of_heat": 8.2}, {"branch": 5, "at": "q = (0, 0, 1/3)", "equivalent_wavevectors": 2, "frequency_cm-1": 47, "speed_km_per_s": 6.5, "lifetime_ps": 220, "percent_of_heat": 4.5}, {"branch": 5, "at": "q = (1/15, 0, 1/3)", "equivalent_wavevectors": 6, "frequency_cm-1": 62, "speed_km_per_s": 5.7, "lifetime_ps": 110, "percent_of_heat": 4.3}, {"branch": 5, "at": "q = (0, 1/15, 1/3)", "equivalent_wavevectors": 6, "frequency_cm-1": 62, "speed_km_per_s": 5.7, "lifetime_ps": 110, "percent_of_heat": 4.1}, {"branch": 2, "at": "q = (0, 1/15, 1/3)", "equivalent_wavevectors": 6, "frequency_cm-1": 30, "speed_km_per_s": 3.8, "lifetime_ps": 89, "percent_of_heat": 1.5}, {"branch": 2, "at": "q = (1/15, 0, 1/3)", "equivalent_wavevectors": 6, "frequency_cm-1": 30, "speed_km_per_s": 3.9, "lifetime_ps": 80, "percent_of_heat": 1.4}, {"branch": 2, "at": "q = (1/15, 0, 0)", "equivalent_wavevectors": 6, "frequency_cm-1": 21, "speed_km_per_s": 2.6, "lifetime_ps": 150, "percent_of_heat": 1.4}, {"branch": 2, "at": "q = (1/15, 1/15, 1/3)", "equivalent_wavevectors": 12, "frequency_cm-1": 42, "speed_km_per_s": 2.8, "lifetime_ps": 88, "percent_of_heat": 1.4}], "heat_capacity_weighted_anharmonic_linewidth_percent_of_frequency": 0.75, "cubic_forces_at_classical_thermal_displacements_percent_of_harmonic": 23, "four_phonon_percent_of_heat_carrying_phonons_scattering": 14, "tunnelling_percent_of_conductivity": 2}, "measured": ["Measured on ZnO (wurtzite, P63mc): thermal conductivity 0.54 W/(cm K) (300 K).", "Measured on ZnO (P63mc): thermal conductivity 42 W/(m K) (in the basal plane, 295 K, time-domain thermoreflectance).", "Measured on ZnO (P63mc): thermal conductivity 54 W/(m K) (single crystal, along c, 300 K).", "Measured on ZnO (P63mc): thermal conductivity 60 W/(m K) (300 K).", "Measured on ZnO (wurtzite, P63mc): thermal conductivity 60 W/(m K) (in the basal plane).", "Measured on ZnO (wurtzite, P63mc): thermal conductivity 0.54 W/(cm K), or 54 W/(m K) (approximate value)."], "structure": {"cell": {"a": 3.229, "c": 15.686}, "sites": [["Zn", "1a", 0, 0, 0], ["Zn", "1a", 0, 0, 0.3334], ["Zn", "1a", 0, 0, 0.6665], ["Zn", "1b", "1/3", "2/3", 0.1669], ["Zn", "1b", "1/3", "2/3", 0.4999], ["Zn", "1c", "2/3", "1/3", 0.8334], ["O", "1a", 0, 0, 0.1261], ["O", "1a", 0, 0, 0.4592], ["O", "1a", 0, 0, 0.7927], ["O", "1b", "1/3", "2/3", 0.2927], ["O", "1b", "1/3", "2/3", 0.6258], ["O", "1c", "2/3", "1/3", 0.9592]], "relaxed_in": "r²SCAN", "starting_structure": "a calculated one from the Alexandria database"}, "ground_state": {"method": "r²SCAN", "program": "dft", "energy_above_hull_meV_per_atom": 0, "magnetic_order": "none"}, "notes_on_the_results": {"notes": ["The conductivity would be 17% higher without four-phonon scattering, and 2% lower in the relaxation-time approximation.", "Our own correction for the longest sound waves, which phono3py's mesh samples poorly, gives 12% of the conductivity.", "The grains' walls are taken to scatter every phonon. The conductivity in grains includes 0.83 W/(m K) of tunnelling, which was calculated again with the walls' scattering added to the modes' widths. The values by axis within one grain include tunnelling.", "By the fitted force constants, the lowest optical mode at Γ is 50 cm⁻¹, moving the atoms mostly perpendicular to c, with 82% of its kinetic energy on Zn (22% on Zn1 and 21% on Zn6) and 18% on O; and the lowest mode of the waves that double the cell, at A, is 26 cm⁻¹, moving the atoms mostly perpendicular to c, with 81% of its kinetic energy on Zn (25% on Zn3 and 25% on Zn5) and 19% on O. Under 40 cm⁻¹ the fit can be off by tens of cm⁻¹, and can hide a weak instability. A mode can be low because its atoms are heavy, so these shares needn't show which atom is held most loosely.", "A separate calculation of its harmonic spectrum, by frozen waves, found no imaginary mode at its own wavevectors."]}, "run_times": {"this_property": ["Drawing of randomly displaced supercells: 1 s on 4 vCPUs (AMD EPYC).", "r²SCAN single point, 90 runs: from 13 s (36 atoms, 10 k-points) to 26 s (60 atoms, 6 k-points) on 4 vCPUs (AMD EPYC), summing to 30 min.", "r²SCAN single point, 32 runs: from 9 s (60 atoms, 10 k-points) to 20 s (36 atoms, 42 k-points) on 16 vCPUs (AMD EPYC), summing to 6.3 min.", "r²SCAN DFPT permittivity and Born charges with their ground state (12 atoms, 200 k-points, 675-point k-mesh for the density and further k-points of its own for the field's response): 65 s on 16 vCPUs (AMD EPYC).", "phono3py and FourPhonon, phonon Boltzmann transport with three-phonon scattering and randomly sampled four-phonon processes, after a fit of force constants to given forces (12 atoms, 675 three-phonon q-points): 4.2 min on 16 vCPUs (AMD EPYC).", "Together these used 5.1 vCPU-hours."]}}